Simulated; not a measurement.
{"series": "on β-Si₃N₄(0001) with 6.0 NH₂ and 6.0 NH per nm²: GeL₄ binds at N–H and loses L as HL", "what_changes": "the ligand L", "about": "These values are gathered from the members' own records, and the series may have further members that aren't given here. A pair of members is compared in the methods that have both. The methods disagree on it if two put it in opposite orders, each by more than any stated margin, and it's otherwise too close to tell if one is within that margin. Signs are counted likewise. A percentage is null where the mean size is within the margin. Agreement between methods doesn't show that they're right.", "quantities": [{"quantity": "the barrier from the lowest earlier minimum on the surface to the saddle, in eV", "methods_and_checks": [{"for": ["Br"], "about": "Plane-wave PAW DFT on slabs in VASP 6.6.1, with no zero-point terms. A learned potential proposed the structures, r²SCAN+rVV10 converged them, and any other method is a single point on those. This sort of step missed our check against measurements. Against 4 measured apparent activation energies, of silanes with silica's OH and of water with Al–CH₃, with zero-point terms added, r²SCAN+rVV10 was off by 0.27 eV on average (31% of their mean size), and too low in 2. On the same structures the error was 0.26 eV (30%) in HSE06-D3(BJ), 0.28 eV (33%) in rev-vdW-DF2, 0.48 eV (56%) in RPBE. Of 5 differences over 0.3 eV between those cases, r²SCAN+rVV10 had the right sign in 3, and was off by 0.45 eV (55%) on average. One reference was measured in supercritical CO₂, and one is our slope through two measured rates. No barrier of a metal precursor, or on a nitride, was checked. As a rough test of energies, one molecule's ligand exchanges in r²SCAN+rVV10 released this share of a whole cycle's measured heat, which includes the film's condensation: 72% for Al₂O₃. These checks, and any counts of repeated searches, are from calculations in our DFT code, another code. On our DFT code's structures for 81 cases, VASP's barriers and energies differed from that code's by a mean 0.016 eV in r²SCAN+rVV10 (1.4% of their mean size), by 0.009 eV or less in HSE06-D3(BJ) and RPBE (under 1%), and by 0.031 eV in rev-vdW-DF2 (3%). In the 38 quickest of 64 cases that were repeated whole, r²SCAN+rVV10's values differed by a median 0.013 eV (1%). But three of those searches ended with another path or site, and had values up to fourfold, or 1.5 eV, apart. RPBE has no dispersion term, so can put a state that dispersion binds, as it does a large adsorbed molecule, far too high. The methods' agreement is therefore also counted without it."}, {"for": ["Cl", "F", "H", "I", "Me", "NMe₂", "OEt", "OMe"], "about": "Plane-wave PAW DFT on slabs in VASP 6.6.1, with no zero-point terms. A learned potential proposed the structures, r²SCAN+rVV10 converged them, and any other method is a single point on those. This sort of step missed our check against measurements. Against 4 measured apparent activation energies, of silanes with silica's OH and of water with Al–CH₃, with zero-point terms added, r²SCAN+rVV10 was off by 0.27 eV on average (31% of their mean size), and too low in 2. On the same structures the error was 0.26 eV (30%) in HSE06-D3(BJ), 0.28 eV (33%) in rev-vdW-DF2, 0.48 eV (56%) in RPBE. Of 5 differences over 0.3 eV between those cases, r²SCAN+rVV10 had the right sign in 3, and was off by 0.45 eV (55%) on average. One reference was measured in supercritical CO₂, and one is our slope through two measured rates. No barrier of a metal precursor, or on a nitride, was checked. As a rough test of energies, one molecule's ligand exchanges in r²SCAN+rVV10 released this share of a whole cycle's measured heat, which includes the film's condensation: 72% for Al₂O₃. These checks, and any counts of repeated searches, are from calculations in our DFT code, another code. On our DFT code's structures for 81 cases, VASP's barriers and energies differed from that code's by a mean 0.016 eV in r²SCAN+rVV10 (1.4% of their mean size), by 0.009 eV or less in HSE06-D3(BJ) and RPBE (under 1%), and by 0.031 eV in rev-vdW-DF2 (3%). In the 38 quickest of 64 cases that were repeated whole, r²SCAN+rVV10's values differed by a median 0.013 eV (1%). But three of those searches ended with another path or site, and had values up to fourfold, or 1.5 eV, apart. RPBE has no dispersion term, so can put a state that dispersion binds, as it does a large adsorbed molecule, far too high. The methods' agreement is therefore also counted without it. A value “on a cluster” is a hybrid's on the slab, corrected to the named method on a cluster that is cut from it, and so isn't independent of that hybrid's."}], "members": [{"member": "Br", "note": "Only a later part of the step has a saddle."}, {"member": "Cl", "note": "Its own record lists a doubt.", "r²SCAN+rVV10": 0.55, "HSE06-D3(BJ)": 0.59, "rev-vdW-DF2": 0.58, "RPBE": 0.56, "ωB97M-V on a cluster": 0.57}, {"member": "F", "r²SCAN+rVV10": 1.03, "CCSD(T) on a cluster": 1.04, "HSE06-D3(BJ)": 0.97, "rev-vdW-DF2": 0.91, "RPBE": 0.85, "ωB97M-V on a cluster": 1.05}, {"member": "H", "r²SCAN+rVV10": 1.9, "CCSD(T) on a cluster": 2.07, "HSE06-D3(BJ)": 1.87, "rev-vdW-DF2": 1.83, "RPBE": 2.09, "ωB97M-V on a cluster": 2.0}, {"member": "I", "r²SCAN+rVV10": 1.01, "HSE06-D3(BJ)": 0.94, "rev-vdW-DF2": 0.95, "RPBE": 1.57, "ωB97M-V on a cluster": 1.05}, {"member": "Me", "r²SCAN+rVV10": 2.47, "CCSD(T) on a cluster": 2.63, "HSE06-D3(BJ)": 2.48, "rev-vdW-DF2": 2.44, "RPBE": 2.98, "ωB97M-V on a cluster": 2.58}, {"member": "NMe₂", "r²SCAN+rVV10": 1.99, "HSE06-D3(BJ)": 2.09, "rev-vdW-DF2": 1.98, "RPBE": 2.81}, {"member": "OEt", "r²SCAN+rVV10": 0.6, "HSE06-D3(BJ)": 0.58, "rev-vdW-DF2": 0.52, "RPBE": 0.36, "ωB97M-V on a cluster": 0.69}, {"member": "OMe", "r²SCAN+rVV10": 0.61, "HSE06-D3(BJ)": 0.6, "rev-vdW-DF2": 0.53, "RPBE": 0.73, "ωB97M-V on a cluster": 0.74}], "agreement": {"margin": 0.03, "all methods but RPBE and ωB97M-V on a cluster and CCSD(T) on a cluster": {"on_each_member's_sign": {"agree": 8, "disagree": 0}, "on_each_pair's_order": {"agree": 24, "disagree": 2, "too_close_to_tell": 2}}, "all methods": {"on_each_member's_sign": {"agree": 8, "disagree": 0}, "on_each_pair's_order": {"agree": 24, "disagree": 2, "too_close_to_tell": 2}}, "HSE06-D3(BJ) against r²SCAN+rVV10": {"on_each_member's_sign": {"agree": 8, "disagree": 0}, "on_each_pair's_order": {"agree": 24, "disagree": 0, "too_close_to_tell": 4}, "mean_difference": -0.005, "mean_absolute_difference_as_percent_of_the_mean_size": 3.3, "mean_absolute_difference_in_changes_between_members_as_percent_of_their_mean_size": 7.5}, "rev-vdW-DF2 against r²SCAN+rVV10": {"on_each_member's_sign": {"agree": 8, "disagree": 0}, "on_each_pair's_order": {"agree": 24, "disagree": 2, "too_close_to_tell": 2}, "mean_difference": -0.0525, "mean_absolute_difference_as_percent_of_the_mean_size": 4.7, "mean_absolute_difference_in_changes_between_members_as_percent_of_their_mean_size": 6.4}, "RPBE against r²SCAN+rVV10": {"on_each_member's_sign": {"agree": 8, "disagree": 0}, "on_each_pair's_order": {"agree": 25, "disagree": 1, "too_close_to_tell": 2}, "mean_difference": 0.224, "mean_absolute_difference_as_percent_of_the_mean_size": 25.9, "mean_absolute_difference_in_changes_between_members_as_percent_of_their_mean_size": 52.3}, "ωB97M-V on a cluster against r²SCAN+rVV10": {"on_each_member's_sign": {"agree": 7, "disagree": 0}, "on_each_pair's_order": {"agree": 19, "disagree": 0, "too_close_to_tell": 2}, "mean_difference": 0.0729, "mean_absolute_difference_as_percent_of_the_mean_size": 6.2, "mean_absolute_difference_in_changes_between_members_as_percent_of_their_mean_size": 6.5}, "CCSD(T) on a cluster against r²SCAN+rVV10": {"on_each_member's_sign": {"agree": 3, "disagree": 0}, "on_each_pair's_order": {"agree": 3, "disagree": 0}, "mean_difference": 0.113, "mean_absolute_difference_as_percent_of_the_mean_size": 6.3, "mean_absolute_difference_in_changes_between_members_as_percent_of_their_mean_size": 11.1}}}, {"quantity": "the largest rise on the whole way from the reactants to the products, any desorption included, in eV", "methods_and_checks": [{"for": ["Br"], "about": "Plane-wave PAW DFT on slabs in VASP 6.6.1, with no zero-point terms. A learned potential proposed the structures, r²SCAN+rVV10 converged them, and any other method is a single point on those. This sort of step missed our check against measurements. Against 4 measured apparent activation energies, of silanes with silica's OH and of water with Al–CH₃, with zero-point terms added, r²SCAN+rVV10 was off by 0.27 eV on average (31% of their mean size), and too low in 2. On the same structures the error was 0.26 eV (30%) in HSE06-D3(BJ), 0.28 eV (33%) in rev-vdW-DF2, 0.48 eV (56%) in RPBE. Of 5 differences over 0.3 eV between those cases, r²SCAN+rVV10 had the right sign in 3, and was off by 0.45 eV (55%) on average. One reference was measured in supercritical CO₂, and one is our slope through two measured rates. No barrier of a metal precursor, or on a nitride, was checked. As a rough test of energies, one molecule's ligand exchanges in r²SCAN+rVV10 released this share of a whole cycle's measured heat, which includes the film's condensation: 72% for Al₂O₃. These checks, and any counts of repeated searches, are from calculations in our DFT code, another code. On our DFT code's structures for 81 cases, VASP's barriers and energies differed from that code's by a mean 0.016 eV in r²SCAN+rVV10 (1.4% of their mean size), by 0.009 eV or less in HSE06-D3(BJ) and RPBE (under 1%), and by 0.031 eV in rev-vdW-DF2 (3%). In the 38 quickest of 64 cases that were repeated whole, r²SCAN+rVV10's values differed by a median 0.013 eV (1%). But three of those searches ended with another path or site, and had values up to fourfold, or 1.5 eV, apart. RPBE has no dispersion term, so can put a state that dispersion binds, as it does a large adsorbed molecule, far too high. The methods' agreement is therefore also counted without it."}, {"for": ["Cl", "F", "H", "I", "Me", "NMe₂", "OEt", "OMe"], "about": "Plane-wave PAW DFT on slabs in VASP 6.6.1, with no zero-point terms. A learned potential proposed the structures, r²SCAN+rVV10 converged them, and any other method is a single point on those. This sort of step missed our check against measurements. Against 4 measured apparent activation energies, of silanes with silica's OH and of water with Al–CH₃, with zero-point terms added, r²SCAN+rVV10 was off by 0.27 eV on average (31% of their mean size), and too low in 2. On the same structures the error was 0.26 eV (30%) in HSE06-D3(BJ), 0.28 eV (33%) in rev-vdW-DF2, 0.48 eV (56%) in RPBE. Of 5 differences over 0.3 eV between those cases, r²SCAN+rVV10 had the right sign in 3, and was off by 0.45 eV (55%) on average. One reference was measured in supercritical CO₂, and one is our slope through two measured rates. No barrier of a metal precursor, or on a nitride, was checked. As a rough test of energies, one molecule's ligand exchanges in r²SCAN+rVV10 released this share of a whole cycle's measured heat, which includes the film's condensation: 72% for Al₂O₃. These checks, and any counts of repeated searches, are from calculations in our DFT code, another code. On our DFT code's structures for 81 cases, VASP's barriers and energies differed from that code's by a mean 0.016 eV in r²SCAN+rVV10 (1.4% of their mean size), by 0.009 eV or less in HSE06-D3(BJ) and RPBE (under 1%), and by 0.031 eV in rev-vdW-DF2 (3%). In the 38 quickest of 64 cases that were repeated whole, r²SCAN+rVV10's values differed by a median 0.013 eV (1%). But three of those searches ended with another path or site, and had values up to fourfold, or 1.5 eV, apart. RPBE has no dispersion term, so can put a state that dispersion binds, as it does a large adsorbed molecule, far too high. The methods' agreement is therefore also counted without it. A value “on a cluster” is a hybrid's on the slab, corrected to the named method on a cluster that is cut from it, and so isn't independent of that hybrid's."}], "members": [{"member": "Br", "note": "Only a later part of the step has a saddle."}, {"member": "Cl", "note": "Other bonds changed too, so its value isn't this step's."}, {"member": "F", "r²SCAN+rVV10": 1.21, "CCSD(T) on a cluster": 1.04, "HSE06-D3(BJ)": 0.97, "rev-vdW-DF2": 0.99, "RPBE": 0.85, "ωB97M-V on a cluster": 1.05}, {"member": "H", "r²SCAN+rVV10": 1.9, "CCSD(T) on a cluster": 2.07, "HSE06-D3(BJ)": 1.87, "rev-vdW-DF2": 1.83, "RPBE": 2.28, "ωB97M-V on a cluster": 2.0}, {"member": "I", "r²SCAN+rVV10": 1.01, "HSE06-D3(BJ)": 0.94, "rev-vdW-DF2": 0.95, "RPBE": 1.8, "ωB97M-V on a cluster": 1.05}, {"member": "Me", "r²SCAN+rVV10": 2.47, "CCSD(T) on a cluster": 2.63, "HSE06-D3(BJ)": 2.48, "rev-vdW-DF2": 2.44, "RPBE": 3.26, "ωB97M-V on a cluster": 2.58}, {"member": "NMe₂", "r²SCAN+rVV10": 1.99, "HSE06-D3(BJ)": 2.09, "rev-vdW-DF2": 1.98, "RPBE": 3.32}, {"member": "OEt", "r²SCAN+rVV10": 0.6, "HSE06-D3(BJ)": 0.58, "rev-vdW-DF2": 0.52, "RPBE": 1.5, "ωB97M-V on a cluster": 0.69}, {"member": "OMe", "r²SCAN+rVV10": 0.61, "HSE06-D3(BJ)": 0.6, "rev-vdW-DF2": 0.53, "RPBE": 1.4, "ωB97M-V on a cluster": 0.74}], "agreement": {"margin": 0.03, "all methods but CCSD(T) on a cluster and RPBE and ωB97M-V on a cluster": {"on_each_member's_sign": {"agree": 7, "disagree": 0}, "on_each_pair's_order": {"agree": 19, "disagree": 0, "too_close_to_tell": 2}}, "all methods": {"on_each_member's_sign": {"agree": 7, "disagree": 0}, "on_each_pair's_order": {"agree": 16, "disagree": 5}}, "HSE06-D3(BJ) against r²SCAN+rVV10": {"on_each_member's_sign": {"agree": 7, "disagree": 0}, "on_each_pair's_order": {"agree": 19, "disagree": 0, "too_close_to_tell": 2}, "mean_difference": -0.0371, "mean_absolute_difference_as_percent_of_the_mean_size": 4.9, "mean_absolute_difference_in_changes_between_members_as_percent_of_their_mean_size": 13.0}, "rev-vdW-DF2 against r²SCAN+rVV10": {"on_each_member's_sign": {"agree": 7, "disagree": 0}, "on_each_pair's_order": {"agree": 20, "disagree": 0, "too_close_to_tell": 1}, "mean_difference": -0.0786, "mean_absolute_difference_as_percent_of_the_mean_size": 5.6, "mean_absolute_difference_in_changes_between_members_as_percent_of_their_mean_size": 8.1}, "RPBE against r²SCAN+rVV10": {"on_each_member's_sign": {"agree": 7, "disagree": 0}, "on_each_pair's_order": {"agree": 16, "disagree": 4, "too_close_to_tell": 1}, "mean_difference": 0.66, "mean_absolute_difference_as_percent_of_the_mean_size": 54.5, "mean_absolute_difference_in_changes_between_members_as_percent_of_their_mean_size": 66.0}, "ωB97M-V on a cluster against r²SCAN+rVV10": {"on_each_member's_sign": {"agree": 6, "disagree": 0}, "on_each_pair's_order": {"agree": 13, "disagree": 0, "too_close_to_tell": 2}, "mean_difference": 0.0517, "mean_absolute_difference_as_percent_of_the_mean_size": 8.1, "mean_absolute_difference_in_changes_between_members_as_percent_of_their_mean_size": 12.4}, "CCSD(T) on a cluster against r²SCAN+rVV10": {"on_each_member's_sign": {"agree": 3, "disagree": 0}, "on_each_pair's_order": {"agree": 3, "disagree": 0}, "mean_difference": 0.0533, "mean_absolute_difference_as_percent_of_the_mean_size": 9.0, "mean_absolute_difference_in_changes_between_members_as_percent_of_their_mean_size": 27.0}}}, {"quantity": "the saddle's energy from the gas, in eV", "methods_and_checks": [{"for": ["Br"], "about": "Plane-wave PAW DFT on slabs in VASP 6.6.1, with no zero-point terms. A learned potential proposed the structures, r²SCAN+rVV10 converged them, and any other method is a single point on those. This sort of step missed our check against measurements. Against 4 measured apparent activation energies, of silanes with silica's OH and of water with Al–CH₃, with zero-point terms added, r²SCAN+rVV10 was off by 0.27 eV on average (31% of their mean size), and too low in 2. On the same structures the error was 0.26 eV (30%) in HSE06-D3(BJ), 0.28 eV (33%) in rev-vdW-DF2, 0.48 eV (56%) in RPBE. Of 5 differences over 0.3 eV between those cases, r²SCAN+rVV10 had the right sign in 3, and was off by 0.45 eV (55%) on average. One reference was measured in supercritical CO₂, and one is our slope through two measured rates. No barrier of a metal precursor, or on a nitride, was checked. As a rough test of energies, one molecule's ligand exchanges in r²SCAN+rVV10 released this share of a whole cycle's measured heat, which includes the film's condensation: 72% for Al₂O₃. These checks, and any counts of repeated searches, are from calculations in our DFT code, another code. On our DFT code's structures for 81 cases, VASP's barriers and energies differed from that code's by a mean 0.016 eV in r²SCAN+rVV10 (1.4% of their mean size), by 0.009 eV or less in HSE06-D3(BJ) and RPBE (under 1%), and by 0.031 eV in rev-vdW-DF2 (3%). In the 38 quickest of 64 cases that were repeated whole, r²SCAN+rVV10's values differed by a median 0.013 eV (1%). But three of those searches ended with another path or site, and had values up to fourfold, or 1.5 eV, apart. RPBE has no dispersion term, so can put a state that dispersion binds, as it does a large adsorbed molecule, far too high. The methods' agreement is therefore also counted without it."}, {"for": ["Cl", "F", "H", "I", "Me", "NMe₂", "OEt", "OMe"], "about": "Plane-wave PAW DFT on slabs in VASP 6.6.1, with no zero-point terms. A learned potential proposed the structures, r²SCAN+rVV10 converged them, and any other method is a single point on those. This sort of step missed our check against measurements. Against 4 measured apparent activation energies, of silanes with silica's OH and of water with Al–CH₃, with zero-point terms added, r²SCAN+rVV10 was off by 0.27 eV on average (31% of their mean size), and too low in 2. On the same structures the error was 0.26 eV (30%) in HSE06-D3(BJ), 0.28 eV (33%) in rev-vdW-DF2, 0.48 eV (56%) in RPBE. Of 5 differences over 0.3 eV between those cases, r²SCAN+rVV10 had the right sign in 3, and was off by 0.45 eV (55%) on average. One reference was measured in supercritical CO₂, and one is our slope through two measured rates. No barrier of a metal precursor, or on a nitride, was checked. As a rough test of energies, one molecule's ligand exchanges in r²SCAN+rVV10 released this share of a whole cycle's measured heat, which includes the film's condensation: 72% for Al₂O₃. These checks, and any counts of repeated searches, are from calculations in our DFT code, another code. On our DFT code's structures for 81 cases, VASP's barriers and energies differed from that code's by a mean 0.016 eV in r²SCAN+rVV10 (1.4% of their mean size), by 0.009 eV or less in HSE06-D3(BJ) and RPBE (under 1%), and by 0.031 eV in rev-vdW-DF2 (3%). In the 38 quickest of 64 cases that were repeated whole, r²SCAN+rVV10's values differed by a median 0.013 eV (1%). But three of those searches ended with another path or site, and had values up to fourfold, or 1.5 eV, apart. RPBE has no dispersion term, so can put a state that dispersion binds, as it does a large adsorbed molecule, far too high. The methods' agreement is therefore also counted without it. A value “on a cluster” is a hybrid's on the slab, corrected to the named method on a cluster that is cut from it, and so isn't independent of that hybrid's."}], "members": [{"member": "Br", "note": "Only a later part of the step has a saddle."}, {"member": "Cl", "note": "Its own record lists a doubt.", "r²SCAN+rVV10": -0.05, "HSE06-D3(BJ)": -0.16, "rev-vdW-DF2": 0.05, "RPBE": 1.26, "ωB97M-V on a cluster": -0.09}, {"member": "F", "r²SCAN+rVV10": -0.55, "CCSD(T) on a cluster": -0.28, "HSE06-D3(BJ)": -0.46, "rev-vdW-DF2": -0.44, "RPBE": 0.39, "ωB97M-V on a cluster": -0.38}, {"member": "H", "r²SCAN+rVV10": 1.66, "CCSD(T) on a cluster": 1.8, "HSE06-D3(BJ)": 1.58, "rev-vdW-DF2": 1.65, "RPBE": 2.28, "ωB97M-V on a cluster": 1.72}, {"member": "I", "r²SCAN+rVV10": 0.4, "HSE06-D3(BJ)": 0.12, "rev-vdW-DF2": 0.35, "RPBE": 1.8, "ωB97M-V on a cluster": 0.29}, {"member": "Me", "r²SCAN+rVV10": 2.02, "CCSD(T) on a cluster": 2.15, "HSE06-D3(BJ)": 1.99, "rev-vdW-DF2": 2.06, "RPBE": 3.26, "ωB97M-V on a cluster": 2.1}, {"member": "NMe₂", "r²SCAN+rVV10": 1.15, "HSE06-D3(BJ)": 1.26, "rev-vdW-DF2": 1.25, "RPBE": 3.32, "ωB97M-V on a cluster": 1.32}, {"member": "OEt", "r²SCAN+rVV10": -0.39, "HSE06-D3(BJ)": -0.31, "rev-vdW-DF2": -0.27, "RPBE": 1.5, "ωB97M-V on a cluster": -0.21}, {"member": "OMe", "r²SCAN+rVV10": -0.28, "HSE06-D3(BJ)": -0.18, "rev-vdW-DF2": -0.17, "RPBE": 1.4, "ωB97M-V on a cluster": -0.08}], "agreement": {"margin": 0.03, "all methods but RPBE and ωB97M-V on a cluster and CCSD(T) on a cluster": {"on_each_member's_sign": {"agree": 7, "disagree": 1}, "on_each_pair's_order": {"agree": 27, "disagree": 0, "too_close_to_tell": 1}}, "all methods": {"on_each_member's_sign": {"agree": 4, "disagree": 4}, "on_each_pair's_order": {"agree": 23, "disagree": 5}}, "HSE06-D3(BJ) against r²SCAN+rVV10": {"on_each_member's_sign": {"agree": 8, "disagree": 0}, "on_each_pair's_order": {"agree": 27, "disagree": 0, "too_close_to_tell": 1}, "mean_difference": -0.015, "mean_absolute_difference_as_percent_of_the_mean_size": 13.5, "mean_absolute_difference_in_changes_between_members_as_percent_of_their_mean_size": 13.3}, "rev-vdW-DF2 against r²SCAN+rVV10": {"on_each_member's_sign": {"agree": 7, "disagree": 1}, "on_each_pair's_order": {"agree": 28, "disagree": 0}, "mean_difference": 0.065, "mean_absolute_difference_as_percent_of_the_mean_size": 9.8, "mean_absolute_difference_in_changes_between_members_as_percent_of_their_mean_size": 6.1}, "RPBE against r²SCAN+rVV10": {"on_each_member's_sign": {"agree": 4, "disagree": 4}, "on_each_pair's_order": {"agree": 23, "disagree": 5}, "mean_difference": 1.41, "mean_absolute_difference_as_percent_of_the_mean_size": 173.1, "mean_absolute_difference_in_changes_between_members_as_percent_of_their_mean_size": 51.6}, "ωB97M-V on a cluster against r²SCAN+rVV10": {"on_each_member's_sign": {"agree": 8, "disagree": 0}, "on_each_pair's_order": {"agree": 27, "disagree": 0, "too_close_to_tell": 1}, "mean_difference": 0.0888, "mean_absolute_difference_as_percent_of_the_mean_size": 15.5, "mean_absolute_difference_in_changes_between_members_as_percent_of_their_mean_size": 11.2}, "CCSD(T) on a cluster against r²SCAN+rVV10": {"on_each_member's_sign": {"agree": 3, "disagree": 0}, "on_each_pair's_order": {"agree": 3, "disagree": 0}, "mean_difference": 0.18, "mean_absolute_difference_as_percent_of_the_mean_size": 12.8, "mean_absolute_difference_in_changes_between_members_as_percent_of_their_mean_size": 5.4}}}, {"quantity": "the adsorption energy, in eV", "methods_and_checks": [{"for": ["Br"], "about": "Plane-wave PAW DFT on slabs in VASP 6.6.1, with no zero-point terms. A learned potential proposed the structures, r²SCAN+rVV10 converged them, and any other method is a single point on those. This sort of step missed our check against measurements. Against 4 measured apparent activation energies, of silanes with silica's OH and of water with Al–CH₃, with zero-point terms added, r²SCAN+rVV10 was off by 0.27 eV on average (31% of their mean size), and too low in 2. On the same structures the error was 0.26 eV (30%) in HSE06-D3(BJ), 0.28 eV (33%) in rev-vdW-DF2, 0.48 eV (56%) in RPBE. Of 5 differences over 0.3 eV between those cases, r²SCAN+rVV10 had the right sign in 3, and was off by 0.45 eV (55%) on average. One reference was measured in supercritical CO₂, and one is our slope through two measured rates. No barrier of a metal precursor, or on a nitride, was checked. As a rough test of energies, one molecule's ligand exchanges in r²SCAN+rVV10 released this share of a whole cycle's measured heat, which includes the film's condensation: 72% for Al₂O₃. These checks, and any counts of repeated searches, are from calculations in our DFT code, another code. On our DFT code's structures for 81 cases, VASP's barriers and energies differed from that code's by a mean 0.016 eV in r²SCAN+rVV10 (1.4% of their mean size), by 0.009 eV or less in HSE06-D3(BJ) and RPBE (under 1%), and by 0.031 eV in rev-vdW-DF2 (3%). In the 38 quickest of 64 cases that were repeated whole, r²SCAN+rVV10's values differed by a median 0.013 eV (1%). But three of those searches ended with another path or site, and had values up to fourfold, or 1.5 eV, apart. RPBE has no dispersion term, so can put a state that dispersion binds, as it does a large adsorbed molecule, far too high. The methods' agreement is therefore also counted without it."}, {"for": ["Cl", "F", "H", "I", "Me", "NMe₂", "OEt", "OMe"], "about": "Plane-wave PAW DFT on slabs in VASP 6.6.1, with no zero-point terms. A learned potential proposed the structures, r²SCAN+rVV10 converged them, and any other method is a single point on those. This sort of step missed our check against measurements. Against 4 measured apparent activation energies, of silanes with silica's OH and of water with Al–CH₃, with zero-point terms added, r²SCAN+rVV10 was off by 0.27 eV on average (31% of their mean size), and too low in 2. On the same structures the error was 0.26 eV (30%) in HSE06-D3(BJ), 0.28 eV (33%) in rev-vdW-DF2, 0.48 eV (56%) in RPBE. Of 5 differences over 0.3 eV between those cases, r²SCAN+rVV10 had the right sign in 3, and was off by 0.45 eV (55%) on average. One reference was measured in supercritical CO₂, and one is our slope through two measured rates. No barrier of a metal precursor, or on a nitride, was checked. As a rough test of energies, one molecule's ligand exchanges in r²SCAN+rVV10 released this share of a whole cycle's measured heat, which includes the film's condensation: 72% for Al₂O₃. These checks, and any counts of repeated searches, are from calculations in our DFT code, another code. On our DFT code's structures for 81 cases, VASP's barriers and energies differed from that code's by a mean 0.016 eV in r²SCAN+rVV10 (1.4% of their mean size), by 0.009 eV or less in HSE06-D3(BJ) and RPBE (under 1%), and by 0.031 eV in rev-vdW-DF2 (3%). In the 38 quickest of 64 cases that were repeated whole, r²SCAN+rVV10's values differed by a median 0.013 eV (1%). But three of those searches ended with another path or site, and had values up to fourfold, or 1.5 eV, apart. RPBE has no dispersion term, so can put a state that dispersion binds, as it does a large adsorbed molecule, far too high. The methods' agreement is therefore also counted without it. A value “on a cluster” is a hybrid's on the slab, corrected to the named method on a cluster that is cut from it, and so isn't independent of that hybrid's."}], "members": [{"member": "Br", "note": "Its own record lists a doubt. Its path starts with one bond already parted, for which no saddle was located.", "r²SCAN+rVV10": -0.46, "HSE06-D3(BJ)": -0.6, "rev-vdW-DF2": -0.44, "RPBE": 0.23}, {"member": "Cl", "note": "Its own record lists a doubt.", "r²SCAN+rVV10": -0.61, "HSE06-D3(BJ)": -0.75, "rev-vdW-DF2": -0.53, "RPBE": 0.7, "ωB97M-V on a cluster": -0.66}, {"member": "F", "r²SCAN+rVV10": -1.58, "CCSD(T) on a cluster": -1.33, "HSE06-D3(BJ)": -1.42, "rev-vdW-DF2": -1.35, "RPBE": -0.46, "ωB97M-V on a cluster": -1.43}, {"member": "H", "r²SCAN+rVV10": -0.24, "CCSD(T) on a cluster": -0.27, "HSE06-D3(BJ)": -0.29, "rev-vdW-DF2": -0.19, "RPBE": 0.19, "ωB97M-V on a cluster": -0.28}, {"member": "I", "r²SCAN+rVV10": -0.61, "HSE06-D3(BJ)": -0.82, "rev-vdW-DF2": -0.6, "RPBE": 0.22, "ωB97M-V on a cluster": -0.76}, {"member": "Me", "r²SCAN+rVV10": -0.45, "CCSD(T) on a cluster": -0.48, "HSE06-D3(BJ)": -0.49, "rev-vdW-DF2": -0.38, "RPBE": 0.27, "ωB97M-V on a cluster": -0.48}, {"member": "NMe₂", "r²SCAN+rVV10": -0.85, "HSE06-D3(BJ)": -0.83, "rev-vdW-DF2": -0.73, "RPBE": 0.62}, {"member": "OEt", "r²SCAN+rVV10": -1.0, "HSE06-D3(BJ)": -0.89, "rev-vdW-DF2": -0.79, "RPBE": 1.14, "ωB97M-V on a cluster": -0.9}, {"member": "OMe", "r²SCAN+rVV10": -0.9, "HSE06-D3(BJ)": -0.78, "rev-vdW-DF2": -0.7, "RPBE": 0.68, "ωB97M-V on a cluster": -0.82}], "agreement": {"margin": 0.03, "all methods but RPBE and ωB97M-V on a cluster and CCSD(T) on a cluster": {"on_each_member's_sign": {"agree": 9, "disagree": 0}, "on_each_pair's_order": {"agree": 30, "disagree": 2, "too_close_to_tell": 4}}, "all methods": {"on_each_member's_sign": {"agree": 1, "disagree": 8}, "on_each_pair's_order": {"agree": 10, "disagree": 21, "too_close_to_tell": 5}}, "HSE06-D3(BJ) against r²SCAN+rVV10": {"on_each_member's_sign": {"agree": 9, "disagree": 0}, "on_each_pair's_order": {"agree": 30, "disagree": 2, "too_close_to_tell": 4}, "mean_difference": -0.0189, "mean_absolute_difference_as_percent_of_the_mean_size": 14.8, "mean_absolute_difference_in_changes_between_members_as_percent_of_their_mean_size": 34.8}, "rev-vdW-DF2 against r²SCAN+rVV10": {"on_each_member's_sign": {"agree": 9, "disagree": 0}, "on_each_pair's_order": {"agree": 33, "disagree": 0, "too_close_to_tell": 3}, "mean_difference": 0.11, "mean_absolute_difference_as_percent_of_the_mean_size": 14.8, "mean_absolute_difference_in_changes_between_members_as_percent_of_their_mean_size": 22.1}, "RPBE against r²SCAN+rVV10": {"on_each_member's_sign": {"agree": 1, "disagree": 8}, "on_each_pair's_order": {"agree": 10, "disagree": 21, "too_close_to_tell": 5}, "mean_difference": 1.14, "mean_absolute_difference_as_percent_of_the_mean_size": 153.6, "mean_absolute_difference_in_changes_between_members_as_percent_of_their_mean_size": 141.3}, "ωB97M-V on a cluster against r²SCAN+rVV10": {"on_each_member's_sign": {"agree": 7, "disagree": 0}, "on_each_pair's_order": {"agree": 20, "disagree": 0, "too_close_to_tell": 1}, "mean_difference": 0.00857, "mean_absolute_difference_as_percent_of_the_mean_size": 11.1, "mean_absolute_difference_in_changes_between_members_as_percent_of_their_mean_size": 24.4}, "CCSD(T) on a cluster against r²SCAN+rVV10": {"on_each_member's_sign": {"agree": 3, "disagree": 0}, "on_each_pair's_order": {"agree": 3, "disagree": 0}, "mean_difference": 0.0633, "mean_absolute_difference_as_percent_of_the_mean_size": 13.7, "mean_absolute_difference_in_changes_between_members_as_percent_of_their_mean_size": 20.9}}}, {"quantity": "the reaction energy, in eV", "methods_and_checks": [{"for": ["Br"], "about": "Plane-wave PAW DFT on slabs in VASP 6.6.1, with no zero-point terms. A learned potential proposed the structures, r²SCAN+rVV10 converged them, and any other method is a single point on those. This sort of step missed our check against measurements. Against 4 measured apparent activation energies, of silanes with silica's OH and of water with Al–CH₃, with zero-point terms added, r²SCAN+rVV10 was off by 0.27 eV on average (31% of their mean size), and too low in 2. On the same structures the error was 0.26 eV (30%) in HSE06-D3(BJ), 0.28 eV (33%) in rev-vdW-DF2, 0.48 eV (56%) in RPBE. Of 5 differences over 0.3 eV between those cases, r²SCAN+rVV10 had the right sign in 3, and was off by 0.45 eV (55%) on average. One reference was measured in supercritical CO₂, and one is our slope through two measured rates. No barrier of a metal precursor, or on a nitride, was checked. As a rough test of energies, one molecule's ligand exchanges in r²SCAN+rVV10 released this share of a whole cycle's measured heat, which includes the film's condensation: 72% for Al₂O₃. These checks, and any counts of repeated searches, are from calculations in our DFT code, another code. On our DFT code's structures for 81 cases, VASP's barriers and energies differed from that code's by a mean 0.016 eV in r²SCAN+rVV10 (1.4% of their mean size), by 0.009 eV or less in HSE06-D3(BJ) and RPBE (under 1%), and by 0.031 eV in rev-vdW-DF2 (3%). In the 38 quickest of 64 cases that were repeated whole, r²SCAN+rVV10's values differed by a median 0.013 eV (1%). But three of those searches ended with another path or site, and had values up to fourfold, or 1.5 eV, apart. RPBE has no dispersion term, so can put a state that dispersion binds, as it does a large adsorbed molecule, far too high. The methods' agreement is therefore also counted without it."}, {"for": ["Cl", "F", "H", "I", "Me", "NMe₂", "OEt", "OMe"], "about": "Plane-wave PAW DFT on slabs in VASP 6.6.1, with no zero-point terms. A learned potential proposed the structures, r²SCAN+rVV10 converged them, and any other method is a single point on those. This sort of step missed our check against measurements. Against 4 measured apparent activation energies, of silanes with silica's OH and of water with Al–CH₃, with zero-point terms added, r²SCAN+rVV10 was off by 0.27 eV on average (31% of their mean size), and too low in 2. On the same structures the error was 0.26 eV (30%) in HSE06-D3(BJ), 0.28 eV (33%) in rev-vdW-DF2, 0.48 eV (56%) in RPBE. Of 5 differences over 0.3 eV between those cases, r²SCAN+rVV10 had the right sign in 3, and was off by 0.45 eV (55%) on average. One reference was measured in supercritical CO₂, and one is our slope through two measured rates. No barrier of a metal precursor, or on a nitride, was checked. As a rough test of energies, one molecule's ligand exchanges in r²SCAN+rVV10 released this share of a whole cycle's measured heat, which includes the film's condensation: 72% for Al₂O₃. These checks, and any counts of repeated searches, are from calculations in our DFT code, another code. On our DFT code's structures for 81 cases, VASP's barriers and energies differed from that code's by a mean 0.016 eV in r²SCAN+rVV10 (1.4% of their mean size), by 0.009 eV or less in HSE06-D3(BJ) and RPBE (under 1%), and by 0.031 eV in rev-vdW-DF2 (3%). In the 38 quickest of 64 cases that were repeated whole, r²SCAN+rVV10's values differed by a median 0.013 eV (1%). But three of those searches ended with another path or site, and had values up to fourfold, or 1.5 eV, apart. RPBE has no dispersion term, so can put a state that dispersion binds, as it does a large adsorbed molecule, far too high. The methods' agreement is therefore also counted without it. A value “on a cluster” is a hybrid's on the slab, corrected to the named method on a cluster that is cut from it, and so isn't independent of that hybrid's."}], "members": [{"member": "Br", "note": "Its own record lists a doubt.", "r²SCAN+rVV10": 0.04, "HSE06-D3(BJ)": -0.17, "rev-vdW-DF2": 0.07, "RPBE": 0.77}, {"member": "Cl", "note": "Its own record lists a doubt.", "r²SCAN+rVV10": -0.11, "HSE06-D3(BJ)": -0.29, "rev-vdW-DF2": -0.09, "RPBE": 0.5, "ωB97M-V on a cluster": -0.28}, {"member": "F", "r²SCAN+rVV10": -0.37, "CCSD(T) on a cluster": -0.48, "HSE06-D3(BJ)": -0.49, "rev-vdW-DF2": -0.36, "RPBE": 0.02, "ωB97M-V on a cluster": -0.46}, {"member": "H", "r²SCAN+rVV10": 0.0, "CCSD(T) on a cluster": -0.09, "HSE06-D3(BJ)": -0.04, "rev-vdW-DF2": -0.02, "RPBE": 0.37, "ωB97M-V on a cluster": -0.06}, {"member": "I", "r²SCAN+rVV10": 0.19, "HSE06-D3(BJ)": -0.07, "rev-vdW-DF2": 0.23, "RPBE": 1.06, "ωB97M-V on a cluster": -0.07}, {"member": "Me", "r²SCAN+rVV10": -0.59, "CCSD(T) on a cluster": -0.73, "HSE06-D3(BJ)": -0.69, "rev-vdW-DF2": -0.54, "RPBE": 0.08, "ωB97M-V on a cluster": -0.7}, {"member": "NMe₂", "r²SCAN+rVV10": -0.44, "HSE06-D3(BJ)": -0.53, "rev-vdW-DF2": -0.33, "RPBE": 0.63}, {"member": "OEt", "r²SCAN+rVV10": -0.53, "HSE06-D3(BJ)": -0.7, "rev-vdW-DF2": -0.48, "RPBE": 0.31}, {"member": "OMe", "r²SCAN+rVV10": -0.48, "HSE06-D3(BJ)": -0.61, "rev-vdW-DF2": -0.4, "RPBE": 0.35}], "agreement": {"margin": 0.03, "all methods but RPBE and ωB97M-V on a cluster and CCSD(T) on a cluster": {"on_each_member's_sign": {"agree": 6, "disagree": 2, "too_close_to_tell": 1}, "on_each_pair's_order": {"agree": 32, "disagree": 1, "too_close_to_tell": 3}}, "all methods": {"on_each_member's_sign": {"agree": 0, "disagree": 8, "too_close_to_tell": 1}, "on_each_pair's_order": {"agree": 25, "disagree": 8, "too_close_to_tell": 3}}, "HSE06-D3(BJ) against r²SCAN+rVV10": {"on_each_member's_sign": {"agree": 6, "disagree": 2, "too_close_to_tell": 1}, "on_each_pair's_order": {"agree": 33, "disagree": 1, "too_close_to_tell": 2}, "mean_difference": -0.144, "mean_absolute_difference_as_percent_of_the_mean_size": 47.3, "mean_absolute_difference_in_changes_between_members_as_percent_of_their_mean_size": 23.7}, "rev-vdW-DF2 against r²SCAN+rVV10": {"on_each_member's_sign": {"agree": 8, "disagree": 0, "too_close_to_tell": 1}, "on_each_pair's_order": {"agree": 35, "disagree": 0, "too_close_to_tell": 1}, "mean_difference": 0.0411, "mean_absolute_difference_as_percent_of_the_mean_size": 14.9, "mean_absolute_difference_in_changes_between_members_as_percent_of_their_mean_size": 13.2}, "RPBE against r²SCAN+rVV10": {"on_each_member's_sign": {"agree": 2, "disagree": 5, "too_close_to_tell": 2}, "on_each_pair's_order": {"agree": 28, "disagree": 7, "too_close_to_tell": 1}, "mean_difference": 0.709, "mean_absolute_difference_as_percent_of_the_mean_size": 232.0, "mean_absolute_difference_in_changes_between_members_as_percent_of_their_mean_size": 79.4}, "ωB97M-V on a cluster against r²SCAN+rVV10": {"on_each_member's_sign": {"agree": 3, "disagree": 1, "too_close_to_tell": 1}, "on_each_pair's_order": {"agree": 9, "disagree": 0, "too_close_to_tell": 1}, "mean_difference": -0.138, "mean_absolute_difference_as_percent_of_the_mean_size": 54.8, "mean_absolute_difference_in_changes_between_members_as_percent_of_their_mean_size": 24.9}, "CCSD(T) on a cluster against r²SCAN+rVV10": {"on_each_member's_sign": {"agree": 2, "disagree": 0, "too_close_to_tell": 1}, "on_each_pair's_order": {"agree": 3, "disagree": 0}, "mean_difference": -0.113, "mean_absolute_difference_as_percent_of_the_mean_size": 35.4, "mean_absolute_difference_in_changes_between_members_as_percent_of_their_mean_size": 8.5}}}]}